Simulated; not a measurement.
{"formula": "BaCu2Ga", "space_group": "R-3m", "property": "electric field gradients and quadrupole couplings", "method": {"name": "r²SCAN", "program": "dft", "known_error": "In our tests on 74 crystals, 83 quadrupole couplings of various elements lay typically 10% from the measured ones, and within 25% four times in five, though small ones can be far off."}, "notes": ["The gradients are for atoms at rest. Vzz is the tensor's principal value of largest size. A coupling is the size of eQVzz/h, for the isotope's tabulated quadrupole moment Q (Stone, IAEA, INDC(NDS)-0833, 2021)."], "caution": "Some of these results are doubtful; see the notes after them.", "structure": {"cell": {"a": 4.276, "c": 17.022}, "sites": [["Ba", "3a", 0, 0, 0], ["Cu", "6c", 0, 0, 0.1852], ["Ga", "3b", 0, 0, 0.5]], "relaxed_in": "r²SCAN", "starting_structure": "a calculated one from the Materials Project"}, "values": {"sites": {"Ba": {"Vzz_1e21_V_per_m2": -17.5, "asymmetry": 0.0, "isotope": "137Ba", "quadrupole_coupling_size_MHz": 99.8, "highest_NQR_line_MHz": 49.9}, "Cu": {"Vzz_1e21_V_per_m2": 6.43, "asymmetry": 0.0, "Vzz_axis": "along c", "isotope": "63Cu", "quadrupole_coupling_size_MHz": 34.2, "highest_NQR_line_MHz": 17.1}, "Ga": {"Vzz_1e21_V_per_m2": 8.15, "asymmetry": 0.0, "isotope": "69Ga", "quadrupole_coupling_size_MHz": 33.7, "highest_NQR_line_MHz": 16.8}}}, "ground_state": {"method": "r²SCAN", "program": "dft", "energy_above_hull_meV_per_atom": 5, "magnetic_order": "none"}, "notes_on_the_results": {"notes": ["By Löwdin's projections, Cu's d orbitals hold 9.74 electrons, and dxy + dx²−y² − (dxz + dyz)/2 − dz² is −0.05, with z along the axis of Vzz. These counts move charge from anions to cations, so they compare only between sites with like neighbours, and to about 0.03 electron. A positive imbalance makes Vzz more positive, but uneven p orbitals, which aren't counted, often outweigh it.", "At Ba and Ga, a coarser mesh of k-points may change the gradient by up to a quarter, or by 0.04 × 10²¹ V/m² where it is small."]}, "run_times": {"this_property": ["r²SCAN single point with electric field gradients, 2 runs (4 atoms): 7 s (5,324 k-points) and 13 s (12,544 k-points) on 16 vCPUs (AMD EPYC).", "r²SCAN single point (4 atoms, 2,560 k-points): 16 s on 4 vCPUs (AMD EPYC).", "Together these used 6.4 vCPU-minutes."]}}